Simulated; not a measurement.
{"material": "amorphous Si₄₄H₃₃N₂₃ at 2.417 g/cm³", "nominal_atomic_percent": {"H": 33.0, "N": 23.0, "Si": 44.0}, "how_its_cells_were_made": "Learned potentials (NEPs) cooled 6 melts of about 130 atoms (starting temperature 2900 to 3300 K) at 7.3 to 110 K/ps, at the stated density. Of several coolings of each, the amorphous one of lowest energy was annealed by the learned potential PET-MAD. The amorphous ones were 5 from NEP89 and 1 from the NEP fitted to PBEsol. VASP, in r²SCAN+rVV10 without spin, then relaxed each glass's atoms at 0 K. Springs hindered gas molecules from forming while it was hot. The density is an input. So fast a quench leaves far more dangling bonds than a real film has, and the composition may really crystallise or unmix.", "cell": "Number 5 of 6. One cell's values scatter about the glass's.", "atoms_in_the_cell": {"H": 44, "N": 30, "Si": 58}, "structure": {"method": "A learned potential's quench, last relaxed in r²SCAN+rVV10 by our DFT code.", "cubic_cell_side_angstrom": 11.288, "positions_angstrom": {"H": [[7.83, 5.0, 1.67], [4.63, 9.2, 8.93], [2.37, 1.88, 9.28], [9.51, 0.37, 9.95], [8.95, 4.78, 3.98], [4.53, 6.9, 6.55], [4.15, 1.22, 0.42], [8.42, 0.51, 6.57], [2.26, 10.91, 3.43], [8.69, 3.15, 2.57], [8.86, 6.17, 5.92], [10.57, 5.48, 5.1], [1.14, 7.04, 2.02], [9.28, 9.99, 8.52], [2.96, 8.99, 4.85], [3.77, 8.83, 6.99], [9.9, 0.15, 1.07], [5.57, 5.54, 2.98], [7.16, 9.7, 4.75], [8.7, 10.49, 2.92], [3.81, 1.41, 3.4], [3.46, 6.82, 9.75], [0.39, 0.28, 2.31], [8.02, 4.98, 7.5], [6.03, 6.74, 0.28], [6.57, 8.95, 10.95], [1.54, 5.13, 5.44], [1.82, 3.2, 1.41], [1.84, 7.41, 0.04], [11.15, 7.53, 0.09], [1.63, 1.31, 0.37], [8.25, 9.59, 0.22], [3.1, 3.66, 10.67], [0.29, 3.41, 5.89], [3.94, 5.34, 9.25], [4.73, 9.58, 5.18], [1.51, 6.29, 9.59], [6.63, 7.35, 5.79], [7.87, 7.65, 8.29], [5.06, 5.17, 4.97], [4.98, 7.74, 3.78], [3.11, 0.19, 4.97], [9.41, 2.57, 6.25], [0.75, 5.29, 0.48]], "N": [[2.13, 8.86, 9.03], [2.92, 0.26, 7.52], [3.6, 3.92, 3.18], [10.18, 6.21, 2.06], [2.12, 4.22, 8.21], [3.17, 11.05, 10.24], [9.13, 9.45, 11.02], [10.65, 9.08, 2.0], [0.29, 11.0, 8.53], [2.76, 2.55, 6.0], [2.2, 6.78, 7.08], [3.26, 6.46, 4.23], [0.95, 4.91, 3.05], [3.99, 8.57, 11.28], [2.69, 8.59, 2.38], [1.2, 2.26, 3.69], [9.02, 11.07, 6.19], [10.81, 8.22, 9.34], [9.85, 1.31, 3.93], [10.93, 5.74, 7.9], [3.75, 6.13, 1.36], [0.63, 10.17, 11.09], [8.66, 7.2, 8.77], [4.22, 6.15, 9.79], [1.28, 9.45, 6.52], [0.79, 7.53, 4.52], [10.01, 8.33, 6.61], [10.67, 9.95, 4.54], [0.49, 0.8, 5.96], [8.63, 6.64, 11.12]], "Si": [[3.53, 9.41, 9.86], [5.93, 8.41, 2.88], [8.32, 2.99, 10.74], [11.15, 7.53, 1.56], [6.95, 1.79, 7.9], [6.03, 10.14, 5.6], [8.54, 6.29, 1.52], [6.54, 5.05, 7.88], [6.32, 4.65, 5.54], [8.32, 1.92, 3.34], [8.12, 5.79, 4.7], [9.35, 7.96, 10.27], [10.32, 0.22, 5.19], [2.95, 7.61, 0.97], [5.33, 2.01, 0.88], [9.19, 2.5, 7.74], [10.18, 2.9, 1.04], [10.23, 7.3, 7.97], [6.21, 11.23, 9.06], [4.68, 2.56, 3.03], [8.14, 5.64, 9.71], [2.42, 7.97, 3.96], [2.04, 3.29, 9.69], [6.03, 3.74, 10.84], [11.15, 2.95, 10.23], [3.84, 0.78, 8.97], [5.3, 10.56, 2.39], [10.43, 10.13, 0.66], [9.95, 4.44, 8.83], [2.96, 10.34, 2.25], [5.94, 7.17, 7.11], [1.15, 2.31, 5.42], [0.05, 8.75, 5.55], [2.41, 8.47, 7.38], [4.92, 5.78, 0.03], [2.03, 11.18, 0.24], [3.1, 5.86, 5.88], [5.52, 8.95, 0.7], [11.19, 4.89, 1.65], [7.06, 0.6, 1.82], [3.58, 1.02, 6.1], [5.86, 1.09, 6.0], [5.22, 3.18, 8.57], [7.32, 0.85, 10.88], [8.02, 7.65, 3.3], [0.54, 5.8, 4.46], [1.27, 11.08, 7.14], [1.34, 5.76, 8.23], [11.16, 1.6, 2.78], [6.47, 2.63, 4.49], [3.37, 3.81, 7.03], [1.96, 3.54, 2.85], [0.6, 9.55, 9.48], [10.5, 1.02, 9.04], [8.89, 9.63, 7.14], [9.6, 9.38, 3.32], [6.61, 9.37, 7.68], [4.09, 5.55, 2.95]]}}, "density": {"method": "It's an input.", "g_per_cm3": 2.42}, "pressure": {"method": "The static pressure at that density, in r²SCAN+rVV10 by our DFT code.", "known_error": "It was within 1.5 GPa of VASP's in 19 films. It depends on the quench, and isn't a prediction of a deposited film's stress.", "gpa": 5.3}, "thermal_conductivity": {"method": "Calculated by the harmonic theory of Allen and Feldman, in r²SCAN+rVV10 without spin, by our plane-wave PAW DFT code. That relaxed the cell's atoms again at its volume, to 0.003 eV/Å, and found its force constants by perturbation theory, at 500 eV and the k-point (¼, ¼, ¼). They were interpolated to 4×4×4 wavevectors, with the long-ranged forces of the Born charges. A mode's diffusivity sums its couplings to the others by the heat flux, and we gave that sum's delta function a Gaussian's standard deviation of 1.4 meV, which is four spacings of the lower half of the modes. The modes have Bose–Einstein statistics, and the structure is frozen at every temperature. Anharmonicity, the long free paths of sound waves, any electrons' heat and a film's interfaces are left out.", "known_error": "It failed its check, and can read far too low. For 17 films of silicon nitride, silicon and carbon at room temperature, it gave a median 0.7 of the measured value, and 0.4 to 1.0 for eight in ten. It told them apart no better than one constant does. Hydrogenated silicon came out at a third of the measured value, and a bulk diamond-like carbon at under a tenth. Three carbon films read 0.8 to 1.5 at room temperature, and 0.4 to 0.9 at 100 K.", "cautions": ["Some of these results are doubtful; see the notes after them."], "at_300_k_w_per_m_k": 0.729, "along_x_y_and_z_at_300_k_w_per_m_k": [0.675, 0.753, 0.758], "by_temperature_w_per_m_k": {"100 K": 0.37, "150 K": 0.51, "200 K": 0.607, "250 K": 0.677, "300 K": 0.729, "400 K": 0.799, "500 K": 0.841, "600 K": 0.868}, "notes_on_the_results": {"cautions": ["In this cell, halving or doubling the Gaussian changes the value at 100 K by 10%."]}}, "dielectric_response": {"method": "Perturbation theory in r²SCAN+rVV10 by our DFT code, on a shifted 2×2×2 mesh, with the ions' part from the harmonic modes at Γ. One soft mode can dominate that part in a cell.", "known_error": "These weren't checked against measurements, and defect levels in a quenched cell's gap can inflate them. In 16 cells the electronic constant was a median 7% above that of a method in VASP, and the static one 11%.", "electronic_dielectric_constant": 8.22, "static_dielectric_constant": 13.5, "mean_born_charges_e": {"H": -0.49, "N": -2.89, "Si": 1.86}}, "run_times": ["r²SCAN+rVV10 relaxation, perturbation theory with a field and Allen–Feldman sums in our DFT code (132 atoms): 1,005 s on 16 vCPUs (AMD EPYC)."]}